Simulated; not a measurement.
{"series": "Y on Ge's site in different crystals, at a charge of −1, as a scatterer of heat", "what_changes": "the host, in order of its own conductivity", "about": "These values are gathered from the members' own records, and the series may have further members that aren't given here. A pair of members is compared in the methods that have both. The methods disagree on it if two put it in opposite orders, each by more than any stated margin, and it's otherwise too close to tell if one is within that margin. Signs are counted likewise. A percentage is null where the mean size is within the margin. Agreement between methods doesn't show that they're right.", "quantities": [{"quantity": "the thermal resistivity that 1e20 defects per cm³ add at 300 K, in m K/kW", "methods_and_checks": ["Each value is from VASP's force constants in that method, our T-matrix for one defect, and phono3py's Boltzmann equation, with our own sum over the three lowest branches. HSE06 and PBEsol take part of their force constants from r²SCAN, so the three aren't independent. Scattering by free carriers is left out, and for dopants that give them the measured added resistivity is typically four times r²SCAN's. For other impurities r²SCAN's is typically off by a factor of 1.6, either way. Both missed our pass mark of 1.5. Defects nearly always lower the conductivity, so the tally of signs says little here."], "members": [{"member": "rutile GeO2", "note": "It's rough in r²SCAN and PBEsol, for a reason that its own record gives.", "r²SCAN": 6.37, "HSE06": 6.56, "PBEsol": 6.71}, {"member": "Ge", "note": "It's rough in r²SCAN and HSE06, for a reason that its own record gives. In r²SCAN the guest has moved 1.0 Å off the site of the Ge that it replaces, so it isn't a plain substitution.", "r²SCAN": 34.9, "HSE06": 31.5}], "agreement": {"all methods": {"on_each_member's_sign": {"agree": 2, "disagree": 0}, "on_each_pair's_order": {"agree": 1, "disagree": 0}}, "HSE06 against r²SCAN": {"on_each_member's_sign": {"agree": 2, "disagree": 0}, "on_each_pair's_order": {"agree": 1, "disagree": 0}, "mean_difference": -1.6, "mean_absolute_difference_as_percent_of_the_mean_size": 8.7, "mean_absolute_difference_in_changes_between_members_as_percent_of_their_mean_size": 12.6}}}, {"quantity": "the fall in the conductivity, as a mean over directions, at 300 K with 1e20 defects per cm³, in per cent", "methods_and_checks": ["Each value is from VASP's force constants in that method, our T-matrix for one defect, and phono3py's Boltzmann equation, with our own sum over the three lowest branches. HSE06 and PBEsol take part of their force constants from r²SCAN, so the three aren't independent. Scattering by free carriers is left out, and for dopants that give them the measured added resistivity is typically four times r²SCAN's. For other impurities r²SCAN's is typically off by a factor of 1.6, either way. Both missed our pass mark of 1.5. Defects nearly always lower the conductivity, so the tally of signs says little here."], "members": [{"member": "rutile GeO2", "note": "It's rough in r²SCAN and PBEsol, for a reason that its own record gives.", "r²SCAN": 25.3, "HSE06": 25.3, "PBEsol": 23.1}, {"member": "Ge", "note": "It's rough in r²SCAN and HSE06, for a reason that its own record gives. In r²SCAN the guest has moved 1.0 Å off the site of the Ge that it replaces, so it isn't a plain substitution.", "r²SCAN": 66.9, "HSE06": 66.7}], "agreement": {"margin": 1.0, "all methods": {"on_each_member's_sign": {"agree": 2, "disagree": 0}, "on_each_pair's_order": {"agree": 1, "disagree": 0}}, "HSE06 against r²SCAN": {"on_each_member's_sign": {"agree": 2, "disagree": 0}, "on_each_pair's_order": {"agree": 1, "disagree": 0}, "mean_difference": -0.1, "mean_absolute_difference_as_percent_of_the_mean_size": 0.2, "mean_absolute_difference_in_changes_between_members_as_percent_of_their_mean_size": 0.5}}}, {"quantity": "the guest's mean stiffness against being moved alone, as a change in per cent from that of the atom that it replaces", "methods_and_checks": ["Each value is from VASP's force constants in that method, our T-matrix for one defect, and phono3py's Boltzmann equation, with our own sum over the three lowest branches. HSE06 and PBEsol take part of their force constants from r²SCAN, so the three aren't independent. Scattering by free carriers is left out, and for dopants that give them the measured added resistivity is typically four times r²SCAN's. For other impurities r²SCAN's is typically off by a factor of 1.6, either way. Both missed our pass mark of 1.5."], "members": [{"member": "rutile GeO2", "note": "It's rough in r²SCAN and PBEsol, for a reason that its own record gives.", "r²SCAN": -16.0, "HSE06": -15.0, "PBEsol": -15.0}, {"member": "Ge", "note": "It's rough in r²SCAN and HSE06, for a reason that its own record gives. In r²SCAN the guest has moved 1.0 Å off the site of the Ge that it replaces, so it isn't a plain substitution.", "r²SCAN": -47.0, "HSE06": -48.0}], "agreement": {"margin": 2.0, "all methods": {"on_each_member's_sign": {"agree": 2, "disagree": 0}, "on_each_pair's_order": {"agree": 1, "disagree": 0}}, "HSE06 against r²SCAN": {"on_each_member's_sign": {"agree": 2, "disagree": 0}, "on_each_pair's_order": {"agree": 1, "disagree": 0}, "mean_difference": 0.0, "mean_absolute_difference_as_percent_of_the_mean_size": 3.2, "mean_absolute_difference_in_changes_between_members_as_percent_of_their_mean_size": 6.5}}}]}